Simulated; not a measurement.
{"formula": "Na3Tm2YO6", "space_group": "C2/m", "property": "orbital make-up of the electronic states", "method": {"name": "r²SCAN, with Löwdin's projections of the states", "program": "our DFT code", "known_error": "In our tests on 61 crystals, our DFT code and VASP agreed within 0.05 eV on a centre and 1 point on a share nine times in ten, but another choice of orbitals often changes a share by 10 to 60% of itself, and typically moves a centre by 0.1 eV, or by 0.3 for an early metal's d and 0.7 for a metal's p."}, "notes": ["Our DFT code projects the states on free atoms' orbitals, made orthogonal by Löwdin's method, and our own script averages over energy, so counts and shares are approximate.", "A shell's centre is the mean energy of the middle 80% of its filled states, over all its element's atoms, and its marks are the means around their 10% and 90% points. Its count includes its share of the bonds, so a formally empty shell has one too.", "What a shell has below the lowest energy that is counted, as in the 2s bands of N, O and F, is left out, so its count can be short.", "Energies are from the valence-band top, and states are counted down to −12 eV. A shell may have gaps between its marks, so its centre is a mean and needn't be a level. Weight in a distant band can pull a mark far out, and the centre too.", "The shares of the highest filled and the lowest empty state are means over any states that are degenerate with them. Those within 0.3 eV can differ, since a flatter band nearby can outweigh that state.", "The d shells of Tm and Y are wide enough to take in part of the neighbours' states, so their weight in the filled states can be too high.", "The remaining notes are on the crystal's structure and ground state.", "Tm is calculated as trivalent, with its 4f electrons held in the core, so their moment and levels are left out. Its PAW file is pslibrary's, regenerated with an added f projector that was set by agreement with VASP.", "Tm's empty 4f level may really lie below the conduction band, and narrow the gap.", "The gap in r²SCAN is usually too narrow, unless a real 4f level lies inside it."], "caution": "Some of these results are doubtful; see the notes after them.", "structure": {"cell": {"a": 5.814, "b": 10.07, "c": 5.813, "beta": 109.48}, "sites": [["Na", "2a", 0, 0, 0], ["Na", "4g", 0, 0.3317, 0], ["Tm", "4h", 0, 0.1666, 0.5], ["Y", "2d", 0, 0.5, 0.5], ["O", "4i", 0.2324, 0, 0.7114], ["O", "8j", 0.2392, 0.331, 0.7107]], "relaxed_in": "r²SCAN", "starting_structure": "a calculated one from the Alexandria database"}, "values": {"filled_shells": {"Tm 5d": {"electrons_per_atom": 1.3, "centre_eV": -1.79, "lower_mark_eV": -2.6, "upper_mark_eV": -0.9}, "Y 4d": {"electrons_per_atom": 1.3, "centre_eV": -1.76, "lower_mark_eV": -2.7, "upper_mark_eV": -0.8}, "O 2p": {"electrons_per_atom": 5.0, "centre_eV": -1.18, "lower_mark_eV": -2.3, "upper_mark_eV": -0.2}}, "shares_within_0.3_eV_of_the_valence_band_top_percent": {"O 2p": 96, "Tm 5d": 1, "the rest": 3}, "shares_within_0.3_eV_of_the_conduction_band_bottom_percent": {"Tm 5d": 25, "Y 4d": 18, "O 2p": 8, "the rest": 49}, "shares_of_the_highest_filled_state_percent": {"O 2p": 98, "the rest": 2}, "shares_of_the_lowest_empty_state_percent": {"O 2p": 2, "Y 4d": 1, "Tm 5d": 1, "the rest": 95}}, "ground_state": {"method": "r²SCAN", "program": "our DFT code", "energy_above_hull_meV_per_atom": 6, "magnetic_order_without_4f_moments": "none"}, "notes_on_the_results": {"notes": ["The rest of the states lies in shells that aren't named, such as most elements' outer s, or in no orbital, as between the atoms. At the conduction-band bottom it is so large that the named shells are a poor description. Most metals' empty p shells aren't projected on, so their neighbours' counts and shares take in part of that weight."]}, "run_times": {"this_property": ["Our DFT code, r²SCAN single point with density of states (12 atoms, 5×5×5 k-mesh, 1,440-point k-mesh for the density of states): 21 s on 16 vCPUs (Intel Xeon)."]}}